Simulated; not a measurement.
{"formula": "NaCaNpCl6", "space_group": "P-31c", "property": "relaxed structure and formation energy", "method": {"name": "r²SCAN+rVV10", "program": "dft", "known_error": "On compounds of Pa to Cm in our tests, with or without rVV10, it missed over 50 measured formation enthalpies by 0.07 to 0.08 eV per atom and 147 volumes by 2.2% on average."}, "notes": ["A learned potential took the relaxation's first steps, and DFT finished it. No distortion of lower symmetry was looked for, except any that an order of spins or orbitals brings, so the crystal may be unstable against one.", "The values with spin–orbit coupling rest on a further run, with no atom moved and the spins started along c. All the others leave it out. With Pa to Cm we haven't tested the coupling's effect on the formation energy against measurement, and it can differ much between functionals and between programs.", "The hull is built from a list of measured and predicted phases of these elements, in the same method. Most of those were relaxed by a learned potential and then loosely by DFT, which in a few left the potential's cell as it was.", "In our tests the cohesive energies of Th to Cm missed by up to 1 eV per atom.", "The formation energy is relative to bcc Na, fcc Ca, α-Np and Cl₂ molecules.", "Our list of phases has no other structure of this formula, so none was compared.", "A partly filled 5f shell has several states in r²SCAN, and a calculation can end in one that is up to 0.1 eV per atom above the lowest, with another gap and another ranking of the magnetic orders.", "The moments on neptunium are the spins alone, without the orbital moment, which opposes the spin and is usually as large or larger. The real moments on neptunium, and their order, may be quite different, or they may vanish.", "Neptunium has no stable isotope, so this crystal is radioactive.", "With spin–orbit coupling a gap in r²SCAN+rVV10 is usually too narrow, so it needn't be nearer the real one than the gap without.", "r²SCAN+rVV10 can choose the wrong magnetic order, or give one to a crystal that really has none."], "caution": "Some of these results are doubtful; see the notes after them.", "values": {"formation_energy_eV_per_atom": -2.47, "energy_above_hull_meV_per_atom": 69, "cohesive_energy_eV_per_atom": 4.26, "band_gap_eV": 2.0, "gap_is_direct": false, "least_direct_gap_eV": 2.02, "density_g_per_cm3": 3.37, "volume_Å3_per_atom": 28.07, "magnetic_order": "ferromagnetic", "kind_of_order_is_decided_in_this_method": false, "net_moment_μB_per_formula_unit": 4.0, "formation_energy_with_spin_orbit_eV_per_atom": -2.442, "band_gap_with_spin_orbit_eV": 1.82, "dimensions_of_bonding": 3, "is_polar": false, "nearest_neighbours_Å": {"Ca–Cl": 2.72, "Np–Cl": 2.75, "Na–Cl": 2.83}, "neighbours": {"Na": "6 Cl at 2.83 Å [NaCl₆ octahedron, angles 85 to 95°]", "Ca": "6 Cl at 2.72 Å [CaCl₆ octahedron, angles 85 to 94°]", "Np": "6 Cl at 2.75 Å [NpCl₆ octahedron, angles 84 to 95°]", "Cl": "1 Ca at 2.72 Å, 1 Np at 2.75 Å and 1 Na at 2.83 Å"}, "lowest_mixture_of_other_formulas": [{"formula": "NpCl3", "space_group": "P6_3/m", "share_of_atoms": 0.444, "formation_energy_eV_per_atom": -2.533, "structure_is_from": "the Materials Project"}, {"formula": "CaCl2", "space_group": "Pbca", "share_of_atoms": 0.333, "formation_energy_eV_per_atom": -2.808, "structure_is_by_analogy": true}, {"formula": "NaCl", "space_group": "Fm-3m", "share_of_atoms": 0.222, "formation_energy_eV_per_atom": -2.147, "structure_is_from": "the Materials Project"}], "energy_above_that_mixture_meV_per_atom": 69}, "structure": {"cell": {"a": 7.039, "c": 11.773}, "sites": [["Na", "2b", 0, 0, 0], ["Ca", "2c", "1/3", "2/3", 0.25], ["Np", "2d", "2/3", "1/3", 0.25], ["Cl", "12i", -0.0032, 0.3404, 0.6264]], "relaxed_in": "r²SCAN+rVV10", "before_relaxation": {"source": "a calculated one from the Alexandria database", "space_group": "P-31c", "cell": {"a": 7.095, "c": 12.399}, "sites": [["Na", "2b", 0, 0, 0], ["Ca", "2c", "1/3", "2/3", 0.25], ["Np", "2d", "2/3", "1/3", 0.25], ["Cl", "12i", 0.0013, 0.3487, 0.6301]]}}, "notes_on_the_results": {"notes": ["Through its 6 Cl, Na shares corners with 6 Ca and 6 Np. Through its 6 Cl, Ca shares edges with 3 Np, and corners with 6 Na. Through its 6 Cl, Np shares edges with 3 Ca, and corners with 6 Na.", "The CaCl₂ in the mixture lies 10 meV per atom below a measured form, which is in space group Pnnm (COD 1011280).", "The magnetic order is undecided, since the lowest states are too close to rank with confidence. The spins lie 7.0 Å or more apart and hardly couple, so they would be paramagnetic at all but the lowest temperatures.", "The band gap is indirect, from Γ to M. Both edges of the gap belong to the majority spin. The least direct gap within one spin lies at Γ. r²SCAN puts the filled 5f levels of neptunium too high and the empty ones too low, so the real gap may be much wider than r²SCAN's, as it was by 1.5 to 2 eV in our tests of three dioxides."]}, "run_times": {"relaxation_and_ground_state": ["The learned potential PET-OMat, first guess at the structure, which DFT may not use (18 atoms): 9 s on 4 vCPUs (AMD EPYC).", "r²SCAN+rVV10 single point, 4 runs (18 atoms, spin-polarised): from 35 s (18 k-points, light settings) to 2.1 min (32 k-points) on 4 vCPUs (Intel Xeon), summing to 4.1 min.", "r²SCAN+rVV10 single point, 6 runs (spin-polarised): from 33 s (36 atoms, 9 k-points, light settings) to 70 s (36 atoms, 16 k-points, light settings) on 16 vCPUs (Intel Xeon), summing to 5.0 min.", "r²SCAN+rVV10 relaxation (18 atoms, 32 k-points, spin-polarised, 6 steps): 2.1 min on 16 vCPUs (Intel Xeon).", "r²SCAN+rVV10 single point with band energies, 3 runs (18 atoms, spin-polarised): from 44 s (18 k-points, bands at 14 k-points) to 83 s (81 k-points, bands at 25 k-points) on 16 vCPUs (Intel Xeon), summing to 3.0 min.", "r²SCAN+rVV10+SOC single point with band energies, 2 runs (18 atoms, 18 k-points): 2.3 min (bands at 14 k-points) and 8.6 min (with a search for the band edges over many further k-points) on 16 vCPUs (Intel Xeon).", "Together these used 5.9 vCPU-hours."]}}